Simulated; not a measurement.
{"formula": "SrAl4O7", "space_group": "C2/c", "property": "band gap", "method": {"name": "HSE06, without phonons or spin–orbit coupling, but for the values that name the coupling", "program": "dft"}, "values": {"band_gap_eV": 5.55, "gap_type": "direct", "valence_top_at": "Γ", "conduction_bottom_at": "Γ", "least_direct_gap_eV": 5.55, "band_gap_with_spin_orbit_eV": 5.55}, "measured": ["Measured on SrAl4O7 (C2/c): optical gap 5.11 eV (powder, doped with 15% Dy3+, combustion synthesis, UV absorption)."], "structure": {"cell": {"a": 13.058, "b": 9.03, "c": 5.549, "beta": 106.17}, "sites": [["Sr", "4e", 0, 0.1894, 0.25], ["Al", "8f", 0.1214, 0.4402, 0.7654], ["Al", "8f", 0.1686, 0.0867, 0.7941], ["O", "4e", 0, 0.4749, 0.25], ["O", "8f", 0.119, 0.0377, 0.045], ["O", "8f", 0.1249, 0.259, 0.6704], ["O", "8f", 0.1903, 0.445, 0.097]], "relaxed_in": "r²SCAN", "starting_structure": "a measured one from the Crystallography Open Database"}, "ground_state": {"method": "r²SCAN", "program": "dft", "energy_above_hull_meV_per_atom": 12, "band_gap_eV": 4.48, "magnetic_order": "none"}, "notes_on_the_results": {"notes": ["Spin–orbit coupling doesn't change the gap in r²SCAN on this structure, and so is taken not to change HSE06's."], "on_the_method": {"known_error": "In our tests on crystals other than halides to which it gave 4 to 6 eV, HSE06 missed 14 measured band gaps by 0.4 eV on average, nearly always too narrow, and 28 edges of absorption by as much, either way."}}, "run_times": {"this_property": ["HSE06 single point (24 atoms, 24 k-points): 45 s on 16 vCPUs (AMD EPYC).", "r²SCAN+SOC single point with band energies (24 atoms, 32 k-points, with a search for the band edges): 6.3 min on 16 vCPUs (AMD EPYC).", "Together these used 1.9 vCPU-hours.", "Of these, the runs added for a study of the band edges with spin–orbit coupling used 1.7 vCPU-hours."]}}